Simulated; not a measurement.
{"formula": "Ba2HfP2N6", "space_group": "R-3m", "property": "electronic permittivity and Born charges", "method": {"name": "HSE06 perturbation theory, with the ions held, on the structure from r²SCAN", "program": "dft", "known_error": "In our tests of HSE06 on 19 crystals without moments, the electronic permittivity was typically 2% from the measured one, and at worst 35% too low."}, "notes": ["The indices and the reflectance, at normal incidence, hold well below the gap and above the vibrations, and the polarisability is by Clausius and Mossotti's relation. A single permittivity is a mean over directions, and the single index and the reflectance follow from the mean electronic permittivity. The principal indices are listed lowest first, and the birefringence is their spread.", "Tensors have x along a and y in the plane of a and b, and a Born tensor is that of the atom at its site's listed position, with a row for each direction of the field.", "The structure's stability wasn't tested in HSE06.", "The values leave out spin–orbit coupling.", "The remaining notes are on the crystal's structure and ground state.", "The gap in r²SCAN is typically 20 to 30% too narrow, by our tests."], "caution": "Some of these results are doubtful; see the notes after them.", "structure": {"cell": {"a": 5.705, "c": 17.565}, "sites": [["Ba", "6c", 0, 0, 0.2169], ["Hf", "3a", 0, 0, 0], ["P", "6c", 0, 0, 0.4084], ["N", "18h", 0.1589, 0.8411, 0.5909]], "relaxed_in": "r²SCAN", "starting_structure": "a calculated one from the Alexandria database"}, "values": {"electronic_permittivity": 5.19, "refractive_index": 2.28, "principal_refractive_indices": [2.057, 2.381, 2.381], "birefringence": 0.324, "reflectance_below_the_gap": 0.152, "electronic_polarisability_Å3_per_formula_unit": 23.0, "electronic_permittivity_tensor": [[5.67, 0, 0], [0, 5.67, 0], [0, 0, 4.23]], "born_charges_e": [{"site": "Ba", "mean": 2.8, "tensor": [[2.89, 0, 0], [0, 2.89, 0], [0, 0, 2.62]]}, {"site": "Hf", "mean": 6.25, "tensor": [[6.78, 0, 0], [0, 6.78, 0], [0, 0, 5.2]]}, {"site": "P", "mean": 2.88, "tensor": [[4.11, 0, 0], [0, 4.11, 0], [0, 0, 0.41]]}, {"site": "N", "mean": -2.93, "tensor": [[-4.0, 0.93, -0.6], [0.93, -2.92, 0.35], [-0.36, 0.21, -1.88]]}]}, "ground_state": {"method": "r²SCAN", "program": "dft", "energy_above_hull_meV_per_atom": 96, "magnetic_order": "none"}, "notes_on_the_results": {"notes": ["Those differ slightly, which adds to the error of any difference between the runs, and can by itself fail a check.", "The field's first k-mesh was too coarse, so HSE06's response is from a finer one."]}, "run_times": {"this_property": ["HSE06 single point (11 atoms, 25 k-points): 9 s on 16 vCPUs (Intel Xeon).", "HSE06 DFPT permittivity and Born charges with their ground state (11 atoms, 25 k-points): 2.6 min on 16 vCPUs (Intel Xeon).", "r²SCAN DFPT permittivity and Born charges with their ground state (11 atoms, 25 k-points): 66 s on 4 vCPUs (Intel Xeon).", "r²SCAN DFPT permittivity and Born charges with their ground state (11 atoms, 108 k-points, further k-points of its own for the field's response): 14 s on 16 vCPUs (Intel Xeon).", "HSE06 DFPT permittivity and Born charges with their ground state (11 atoms, 100 k-points, further k-points of its own for the field's response): 71 s on 32 vCPUs (Intel Xeon).", "Together these used 90 vCPU-minutes."]}}